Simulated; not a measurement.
{"title": "Sn in place of Ga, by its depth in H-covered GaN(0001)", "sort": "surface segregation", "process": "epitaxy on GaN from the vapour, or its doping, pretreatment or contamination", "equation": "Sn (deep) + Ga (shallow) → Sn (shallow) + Ga (deep)", "surface": "H-covered GaN(0001): the face that ends in Ga. Three top atoms in four bear H.", "series": [{"series": "surface segregation, as the dopant changes (its sublattice: cation sites; crystal: GaN; face: (0001); cover: H; with one top atom in four uncovered)", "what_changes": "the dopant", "here": "Sn"}, {"series": "surface segregation, as the face changes (dopant: Sn; its sublattice: cation sites; crystal: GaN; cover: H)", "what_changes": "the face", "here": "(0001), with one top atom in four uncovered"}], "method": {"slab": "The slab has 10 atomic layers, and was built at the bulk's r²SCAN+rVV10 lattice constants. Its lowest two layers are held, as is the underside's ending of H on three dangling bonds in four and BF₃ on the fourth. The top's reconstruction and cover were chosen, and weren't tested against others. The dopant was relaxed from the lattice's sites, and from those with four neighbours in the lattice also with one bond stretched. No other form, such as an interstitial, was searched for. For this record DFT relaxed all but the 45 held atoms of the slab's 150 (Ga₅₉SnB₃N₆₀H₁₈F₉), in a periodic cell of 11.01 by 11.01 Å at 120° (1.05 nm²) that is 27.5 Å high.", "dft": "Plane-wave PAW DFT in our DFT code, with a cutoff of 570 eV (around which the plane waves fade out), a 2×2 mesh of k-points shifted from Γ by 0.5 and 0.5 of a step, Gaussian smearing of 0.02 eV and a dipole correction. Structures were converged on r²SCAN+rVV10's own forces, to 0.03 eV/Å unless a doubt says otherwise, by our optimiser, in which a learned potential only chooses the next point. Each energy is then a single point with a search for lower electronic states, magnetic ones included. The values in HSE06-D3(BJ), rev-vdW-DF2, RPBE and ωB97M-V are such single points on r²SCAN+rVV10's structures, and not those methods' own minima or saddles. RPBE has no dispersion term, so can put a state that dispersion binds, as it does a large adsorbed molecule, far too high.", "search": "Each slab was relaxed by DFT from the built lattice, with no search for rebuilt forms, so a lower form may exist.", "warnings": "The optimiser's points go through the program's interface for dynamics, which can warn of a trajectory's energy whenever the search jumps to an unrelated structure. A real change of electronic state at a given structure shows against its single point, and is then listed as a doubt."}, "known_errors": ["This sort of step missed our check against measurements. Against 6 measured segregation enthalpies on Si(001) and Ge(001), r²SCAN+rVV10 was off by 0.29 eV on average (53% of their mean size), and too low in 4. On the same structures the error was 0.30 eV (53%) in HSE06-D3(BJ), 0.26 eV (47%) in rev-vdW-DF2, 0.28 eV (51%) in RPBE. Of 9 differences over 0.3 eV between those cases, r²SCAN+rVV10 had the right sign in 8, and was off by 0.39 eV (72%) on average. The references are all one laboratory's, from growth that may not have reached equilibrium, and no compound was checked.", "On our structures, mostly of non-metals, VASP's single points repeated 133 of r²SCAN+rVV10's barriers to 0.008 eV on average (1% of their mean size), and 159 reaction energies to 0.012 eV (1%). A finer k-mesh moved such values by under 0.01 eV on average (under 1%), and by 0.17 eV at most.", "Segregation energies can depend more on the k-mesh than that average, where the dopant gives a carrier. A dopant can also give its carrier to the surface's own states, and its energy then needn't have levelled off by the deep reference's layer.", "Energies are electronic ones, extrapolated to no smearing, with no zero-point, thermal or entropy terms and no spin–orbit coupling. They hold for this slab and coverage, and the slab's size wasn't varied for this case."], "doubts": ["This thin slab has an unscreened field from the crystal's polarisation, which a thick film lacks. It shifts a charged dopant's energy with depth, so these values aren't a thick film's.", "Some of these results are doubtful; see the notes after them."], "values": [{"quantity": "segregation energy to the top atomic layer (a covered site)", "definition": "The neutral slab's energy with the Sn atom there, less that with it in the fifth atomic layer, so it's negative where the shallower site is favoured. There is one Sn atom to 105 Å² of the face, so neither state is the dilute bulk's. Where a layer has several such sites, the lowest counts. In a covered site the Sn atom starts bonded to that site's H.", "eV": {"r²SCAN+rVV10": -1.14, "HSE06-D3(BJ)": -1.21, "rev-vdW-DF2": -0.98, "RPBE": -0.93}, "agreement": "The slab's 3 methods with dispersion agree on the sign, and span 0.23 eV, or 20% of r²SCAN+rVV10's value. RPBE, without dispersion, has the same sign as r²SCAN+rVV10."}, {"quantity": "segregation energy to the top atomic layer (a threefold site)", "definition": "As for the value before, at this site.", "eV": {"r²SCAN+rVV10": -1.73, "HSE06-D3(BJ)": -1.78, "rev-vdW-DF2": -1.56, "RPBE": -1.48}, "agreement": "The slab's 3 methods with dispersion agree on the sign, and span 0.22 eV, or 13% of r²SCAN+rVV10's value. RPBE, without dispersion, has the same sign as r²SCAN+rVV10."}, {"quantity": "segregation energy to the third atomic layer", "definition": "As for the value before, at this site.", "eV": {"r²SCAN+rVV10": -0.43, "HSE06-D3(BJ)": -0.46, "rev-vdW-DF2": -0.37, "RPBE": -0.34}, "agreement": "The slab's 3 methods with dispersion agree on the sign, and span 0.09 eV, or 21% of r²SCAN+rVV10's value. RPBE, without dispersion, has the same sign as r²SCAN+rVV10."}], "states": {"about": "All of these are r²SCAN+rVV10's, unless a key names another method. An atom's number is its place in the cell, and a bonded neighbour is any atom within about 1.3 times the sum of the covalent radii, which at a saddle can be a mere contact. Atoms' moments are Hirshfeld's. A slab's gap and edges are those of the whole thin slab at its k-points, surface states and underside included, so they aren't the material's own. Those points omit Γ, so they can overstate even the slab's gap, and serve only to compare states. The dipole is the whole cell's, and is positive where its positive end is on top.", "each": [{"state": "Sn in the top atomic layer (a covered site)", "formula": "Ga₅₉SnB₃N₆₀H₁₈F₉", "forms_relaxed_by_dft": 1, "bonded_neighbours_Å": {"Sn6": "H149 1.70, N20 2.06, N17 2.07, N16 2.09"}, "bader_charges_e": {"Sn6": 1.87}, "moments_muB": {"cell": 1.0, "Ga10": 0.54}, "gap_eV": {"r²SCAN+rVV10": 1.21, "HSE06-D3(BJ)": 1.74}, "band_edges_from_the_vacuum_eV": {"r²SCAN+rVV10": {"highest_filled": -5.13, "lowest_empty": -3.92}, "HSE06-D3(BJ)": {"highest_filled": -5.32, "lowest_empty": -3.58}}, "dipole_e_Å": 0.68, "positions_Å": "Sn6 3.66 3.21 19.20; N16 4.62 1.56 18.36; N17 1.77 3.18 18.35; N20 4.64 4.81 18.35; H149 3.68 3.09 20.90"}, {"state": "Sn in the top atomic layer (a threefold site)", "formula": "Ga₅₉SnB₃N₆₀H₁₈F₉", "forms_relaxed_by_dft": 1, "bonded_neighbours_Å": {"Sn1": "N16 2.09, N23 2.09, N13 2.09"}, "bader_charges_e": {"Sn1": 1.55}, "moments_muB": {"cell": 1.0, "Sn1": 0.54}, "gap_eV": {"r²SCAN+rVV10": 1.37, "HSE06-D3(BJ)": 1.93}, "band_edges_from_the_vacuum_eV": {"r²SCAN+rVV10": {"highest_filled": -6.75, "lowest_empty": -5.39}, "HSE06-D3(BJ)": {"highest_filled": -7.06, "lowest_empty": -5.13}}, "dipole_e_Å": 0.63, "positions_Å": "Sn1 3.67 0.00 19.21; N13 1.76 0.00 18.35; N16 4.62 1.65 18.35; N23 4.62 -1.65 18.35"}, {"state": "Sn in the third atomic layer", "formula": "Ga₅₉SnB₃N₆₀H₁₈F₉", "forms_relaxed_by_dft": 4, "bonded_neighbours_Å": {"Sn28": "N16 2.03, N37 2.05, N42 2.06, N40 2.06"}, "bader_charges_e": {"Sn28": 2.02}, "moments_muB": {"cell": 1.0, "Ga1": 0.56}, "gap_eV": {"r²SCAN+rVV10": 1.02, "HSE06-D3(BJ)": 1.5}, "band_edges_from_the_vacuum_eV": {"r²SCAN+rVV10": {"highest_filled": -5.41, "lowest_empty": -4.39}, "HSE06-D3(BJ)": {"highest_filled": -5.59, "lowest_empty": -4.08}}, "dipole_e_Å": 0.39, "positions_Å": "N16 4.59 1.60 18.54; Sn28 4.58 1.58 16.51; N37 3.63 -0.07 15.75; N40 6.49 1.58 15.73; N42 3.62 3.24 15.74"}, {"state": "Sn in the fifth atomic layer", "formula": "Ga₅₉SnB₃N₆₀H₁₈F₉", "forms_relaxed_by_dft": 4, "bonded_neighbours_Å": {"Sn49": "N37 2.03, N61 2.05, N64 2.05, N71 2.05"}, "bader_charges_e": {"Sn49": 2.04}, "moments_muB": {"cell": 1.0, "Ga1": 0.55}, "gap_eV": {"r²SCAN+rVV10": 0.56, "HSE06-D3(BJ)": 1.01}, "band_edges_from_the_vacuum_eV": {"r²SCAN+rVV10": {"highest_filled": -5.28, "lowest_empty": -4.72}, "HSE06-D3(BJ)": {"highest_filled": -5.45, "lowest_empty": -4.44}}, "dipole_e_Å": 0.14, "positions_Å": "N37 3.67 0.00 15.89; Sn49 3.67 0.00 13.87; N61 1.75 0.00 13.14; N64 4.63 1.66 13.15; N71 4.63 -1.66 13.15"}]}, "notes_on_the_results": {"doubts": ["In the deep reference an unpaired carrier is trapped on Ga1, 5.3 Å from the dopant. So that is no neutral dopant in the bulk, and each value depends on the reference's depth, through the two charges' attraction."]}, "run_times": ["r²SCAN+rVV10 relaxation in our DFT code, with the learned potential PET-MAD choosing the steps, 10 runs (150 atoms): 511 to 2,278 s each on 16 vCPUs (AMD EPYC, Intel Xeon).", "r²SCAN+rVV10 single point in our DFT code, with a search for lower electronic states, 10 runs (150 atoms): 249 to 601 s each on 16 vCPUs (AMD EPYC, AMD EPYC 9755, Intel Xeon, Intel Xeon 6975P-C).", "rev-vdW-DF2 single point in our DFT code, with a search for lower electronic states, 4 runs (150 atoms): 199 to 1,257 s each on 16 vCPUs (AMD EPYC, Intel Xeon).", "RPBE single point in our DFT code, with a search for lower electronic states, 4 runs (150 atoms): 305 to 329 s each on 16 vCPUs (AMD EPYC, Intel Xeon).", "HSE06-D3(BJ) single point in our DFT code, with a search for lower electronic states, 4 runs (150 atoms): 30 to 33 s each on one H100.", "ωB97M-V single point in our DFT code, with a search for lower electronic states, 2 runs (150 atoms): 73 to 88 s each on one H100."]}